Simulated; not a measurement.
{"step": "NH3* + Cl* → NH2* + HCl*", "face": "γ-TiAl(110)", "about": "Part of a network of reactions for the thermal atomic layer deposition of TiAl on itself. The slab was cut from the crystal at rev-vdW-DF2's lattice (a = 2.808, c = 4.064 Å), and is 8.4 Å thick, with its lowest 57% of atoms held and Al outermost. Its indices are those of the usual four-atom cell, whose a is √2 times that one. In rev-vdW-DF2 it had the lowest surface energy, by only 1 to 3%, of 8 endings of 5 low-index faces that aren't polar, each in its smallest cell, at chemical potentials midway between those of the film's equilibria with its two neighbouring solids. In rev-vdW-DF2's tests of this slab with Cl, CO and an adatom, a finer k-mesh than the energies' moved an energy of adsorption by up to 0.02 eV (1.3%), a wider cell (where the site was the same) by 0.02 eV (1.4%), and more held layers by 0.09 eV (6.0%), where the percentages are of those energies' mean size. The film is taken to be this form of the crystal, though it may grow in another, or be amorphous. The clean slab has no moment in rev-vdW-DF2, but r²SCAN+rVV10 has a magnetic state that is 5 meV an atom lower, which isn't used.", "method": "Plane-wave PAW DFT in our DFT code. rev-vdW-DF2 made the structures and vibrations, from starts that learned potentials proposed, and r²SCAN+rVV10, optB88-vdW and RPBE are single points on those structures. optB88-vdW is close kin to rev-vdW-DF2, so their agreement shows little, and RPBE has no dispersion, so it binds large fragments too weakly. A star marks what is adsorbed. Each fragment is alone in its cell on a clean face, where a film that grows is crowded and rough. Energies are electronic, with no zero-point energy unless they say so. The slab is Al48Ti36, with its lowest 48 atoms held, in a cell of 1.37 nm² by 25 Å, with a dipole correction. Its k-mesh is 2×2 shifted for structures and 3×3 for energies, which are extrapolated from a Gaussian smearing of 0.2 eV. Each energy had a search for lower electronic states. rev-vdW-DF2's also tested for a magnet, and the other methods have spin only where it found one. Wavenumbers are with the slab held still, so by the reduced mass the stretch of a bond to one of its atoms is too low, by up to about half where that atom is much the lighter. Reactants and products are each at their lowest found, and apart, from runs that aren't among those timed here. Atoms count as bonded within 1.22 times the sum of their covalent radii plus 0.1 Å, and hollows of different stacking aren't told apart.", "search": "The learned potential PET-MAD began 18 scans and 40 guesses with the bonds half made, and refined the lowest, which it also tried at 24 other places. Another learned potential climbed from 32 copies of the lowest tops. DFT tried 3 of the lowest paths, and a lower one may exist. Moves between sites and conformers are taken to be faster than the step. One calculator jumped between all these structures, which is the likely cause of any warning on its trajectory's energy.", "known_errors": ["Against 15 barriers of small molecules on Ru, Rh, Ir and NiAl, derived from measurements (three are those of functionals that match molecular beams, one of them RPBE), the mean absolute error was 0.41 eV (46% of the mean size) in rev-vdW-DF2, 0.50 (55%) in r²SCAN+rVV10, 0.35 (39%) in optB88-vdW and 0.16 (18%) in RPBE. On average rev-vdW-DF2 put the 7 from the gas 0.56 eV (77%) too low, the 5 splittings on the surface 0.29 eV (31%) too low and the 3 recombinations 0.28 eV (22%) too high. In rev-vdW-DF2, 29 differences between them of over 0.2 eV (0.87 on average) were 58% off, and 86% had the right sign. So rev-vdW-DF2 missed our pass mark (0.2 eV and 25%, with differences under 50% off and 85% right in sign). RPBE met it. Trends between faces are barely tested. No measured case had a halogen, a precursor or a large ligand, or was on Mo or a silicide.", "A random 162 steps were searched again on PET-MAD alone, about three times as hard and from another seed. In rev-vdW-DF2 its top was over 0.1 eV lower (about 14% of a typical barrier) in 24, and that much higher in 11. Only 10 of the lower ones were converged saddles that lead to the products, and those were at most 0.5 eV lower.", "As a test of the program alone, VASP made r²SCAN+rVV10 single points on the same structures for 1099 steps of smaller fragments without spin. Its barriers differed from our DFT code's by a mean 0.004 eV (0.6% of their mean size), and by at most 0.03."], "outcome": "The top is a saddle that was converged on DFT's forces, with a negative curvature along its mode. DFT relaxations from its two sides gave the structures before and after it. Those could stop at 0.05 eV/Å, so either may be a shelf and no true minimum.", "top_above_the_reactants_eV": {"rev-vdW-DF2": 1.43, "r²SCAN+rVV10": 1.57, "optB88-vdW": 1.43, "RPBE": 1.46, "range": "0.14 eV, 10% of their mean size (0.14 eV without RPBE)"}, "reaction_energy_eV": {"rev-vdW-DF2": 0.95, "r²SCAN+rVV10": 1.04, "optB88-vdW": 0.94, "RPBE": 0.99, "range": "0.10 eV, 10% of their mean size (0.10 eV without RPBE)", "signs": "agree"}, "rates": {"about": "By transition-state theory, at kT/h over the highest in free energy of the top and the two sides, with no tunnelling, diffusion or count of equivalent paths. Where two fragments meet, a constant is per site, and is to be multiplied by both coverages. The adsorbate's atoms vibrate harmonically on a rigid slab, with imaginary modes and those under 50 cm⁻¹ raised to that, which understates the entropy of what is loosely bound.", "°C": [200, 300, 400], "forward": {"rev-vdW-DF2_zero_point_change_to_the_top_eV": -0.15, "rev-vdW-DF2_prefactor_over_the_top_at_300_°C_per_s": "1.3e+12", "log10_rate_constant_per_s": {"rev-vdW-DF2": [-1.5, 0.9, 2.6], "r²SCAN+rVV10": [-3.0, -0.3, 1.5], "optB88-vdW": [-1.5, 0.8, 2.5], "RPBE": [-1.8, 0.6, 2.3], "range": [1.5, 1.2, 1.1], "range_without_RPBE": [1.5, 1.2, 1.1]}}, "backward": {"rev-vdW-DF2_zero_point_change_to_the_top_eV": -0.01, "rev-vdW-DF2_prefactor_over_the_top_at_300_°C_per_s": "1.7e+12", "log10_rate_constant_per_s": {"rev-vdW-DF2": [7.3, 8.1, 8.7], "r²SCAN+rVV10": [6.8, 7.7, 8.4], "optB88-vdW": [7.2, 8.0, 8.7], "RPBE": [7.4, 8.2, 8.8], "range": [0.6, 0.5, 0.4], "range_without_RPBE": [0.5, 0.4, 0.3]}}}, "in_rev-vdW-DF2": {"apart": {"NH3*": "N to 1 Al", "Cl*": "Cl to 2 Al", "HCl*": "no bond to the slab", "NH2*": "N to 2 Al"}, "along_the_path": {"before": {"eV_against_the_top_on_the_structures_mesh": -1.66, "parting_N1–H4_Å": 1.04, "forming_H4–Cl5_Å": 2.21, "bonded": "N to 1 Al; Cl to 1 Al"}, "top": {"eV_against_the_top_on_the_structures_mesh": 0.0, "parting_N1–H4_Å": 1.78, "forming_H4–Cl5_Å": 1.37, "bonded": "N to 1 Al"}, "after": {"eV_against_the_top_on_the_structures_mesh": -0.54, "parting_N1–H4_Å": 3.52, "forming_H4–Cl5_Å": 1.33, "bonded": "N to 2 Al"}}, "at_the_top": {"bonds_to_the_slab_Å": {"N1–Al(s)": [1.92]}, "own_bonds_Å": {"N1–H2": 1.02, "N1–H3": 1.02, "H4–Cl5": 1.37}, "bader_charge_e": -0.87, "bader_charges_e": {"N1": -1.48, "H2": 0.36, "H3": 0.36, "H4": 0.34, "Cl5": -0.46}, "work_function_eV": {"clean": 4.29, "with_it": 4.22}, "largest_move_of_a_slab_atom_Å": 0.08, "wavenumbers_cm-1": "256i 33 68 86 115 440 501 545 576 826 837 1478 1811 3358 3462", "structure_Å": "N1 0.00 0.00 1.74; H2 -0.84 0.29 2.24; H3 0.84 0.29 2.24; H4 0.01 -1.62 2.47; Cl5 0.01 -2.92 2.92; Al(s) 0.00 -0.90 0.04"}}, "notes_on_the_results": {"doubts": ["The minimum just before the top, with the reactants side by side, lies 0.23 eV below them apart, so the barrier from there is that much higher."]}, "run_times": ["a search for a fragment's poses with the learned potential PET-MAD (88 atoms): 89 s on 16 vCPUs (AMD EPYC).", "a search for a step's saddles with the learned potential PET-MAD (89 atoms): 1,621 s on 16 vCPUs (Intel Xeon).", "rev-vdW-DF2 search for a saddle and its ends in our DFT code, with the learned potential PET-MAD choosing the steps, 2 runs (89 atoms): 484 to 2,867 s each on 16 vCPUs (AMD EPYC, Intel Xeon).", "rev-vdW-DF2 relaxation of a slab in our DFT code (84 atoms): 24 s on 16 vCPUs (AMD EPYC).", "rev-vdW-DF2 single point on a slab in our DFT code, with a search for lower electronic states, 3 runs (84 to 89 atoms): 22 to 578 s each on 16 vCPUs (AMD EPYC, Intel Xeon).", "r²SCAN+rVV10 single point on a slab in our DFT code, with a search for lower electronic states, 2 runs (84 to 89 atoms): 85 to 124 s each on 16 vCPUs (AMD EPYC).", "optB88-vdW single point on a slab in our DFT code, with a search for lower electronic states, 2 runs (84 to 89 atoms): 35 to 75 s each on 16 vCPUs (AMD EPYC, Intel Xeon).", "RPBE single point on a slab in our DFT code, with a search for lower electronic states, 2 runs (84 to 89 atoms): 26 to 37 s each on 16 vCPUs (AMD EPYC).", "searches for saddles and their ends with a learned potential, and not DFT (89 atoms): 55 s on one shared H100.", "rev-vdW-DF2 force constants of an adsorbate by finite differences in our DFT code (89 atoms): 2,134 s on 16 vCPUs (Intel Xeon)."]}